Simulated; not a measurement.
{"formula": "Na4Ag2AsP", "space_group": "Amm2", "property": "spin–orbit splittings at the band edges", "method": {"name": "r²SCAN with spin–orbit coupling", "program": "dft", "known_error": "In our tests on 11 semiconductors with no atom heavier than tellurium, r²SCAN's split-off energies were typically 5% under the measured ones (in Carrier and Wei, arXiv:cond-mat/0403409), while its gaps are usually too narrow, and its spin splittings have had only one test against measurement (Sakano et al., arXiv:1205.3005)."}, "notes": ["The bands, and so the gap, were made self-consistent with spin–orbit coupling, with no atom moved.", "Coordinates of k are in the reciprocal axes of the conventional cell."], "values": {"r²SCAN_gap_without_the_coupling_eV": 1.01, "r²SCAN_gap_with_the_coupling_eV": 0.99, "valence_top_at": "zone-boundary point k = (0, 1, 0)", "conduction_bottom_at": "Γ", "valence_spin_splitting_meV": 0, "valence_spin_splitting_coefficient_α_eV_Å": "under 0.05", "conduction_spin_splitting_meV": 0, "conduction_spin_splitting_coefficient_α_eV_Å": 0.08}, "structure": {"cell": {"a": 5.578, "b": 8.704, "c": 7.273}, "sites": [["Na", "4d", 0, 0.1753, 0], ["Na", "4e", 0.5, 0.1766, 0.2859], ["Ag", "4c", 0.2507, 0, 0.6519], ["As", "2a", 0, 0, 0.3606], ["P", "2b", 0.5, 0, 0.9274]], "relaxed_in": "r²SCAN", "starting_structure": "a calculated one from the Open Quantum Materials Database"}, "ground_state": {"method": "r²SCAN", "program": "dft", "energy_above_hull_meV_per_atom": 1, "magnetic_order": "none"}, "notes_on_the_results": {"notes": ["Without the coupling, neither edge is a threefold level that lies clear of the other bands, so no split-off energy is given.", "Spins at the valence edge: the band's two branches lie within 1 meV of each other. Near the zone-boundary point k = (0, 1, 0) they have no splitting that is linear in k, or one with a coefficient under 0.05 eV Å. The fit gives about 0.007, which is too small to be resolved here.", "Spins at the conduction edge: the band's two branches lie within 1 meV of each other. Near Γ they part by 2αk, with a linear coefficient α of 0.08 eV Å along [0 1 0], under 0.05 along [1 0 0], and next to nothing at right angles to both. The spins circle round the point at right angles to k, in Rashba's pattern. Their component along any one axis makes up at most 80% of their squared length, with each direction of k weighted by its splitting squared. Rashba's pattern makes up 90% of the spins' squared length, with the same weights.", "The remaining notes are on the crystal's structure and ground state.", "At its size, the gap in r²SCAN is typically 20 to 40% too narrow, by our tests, and can be under half the real one."]}, "run_times": {"this_property": ["r²SCAN+SOC single point with band energies (8 atoms, 48 k-points, with a search for the band edges over many further k-points): 21 s on 16 vCPUs (AMD EPYC)."]}}